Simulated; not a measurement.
{"formula": "Y2AuGe", "space_group": "Amm2", "property": "orbital make-up of the electronic states", "method": {"name": "r²SCAN, with Löwdin's projections of the states", "program": "our DFT code", "known_error": "In our tests on 61 crystals, our DFT code and VASP agreed within 0.05 eV on a centre and 1 point on a share nine times in ten, but another choice of orbitals often changes a share by 10 to 60% of itself, and typically moves a centre by 0.1 eV, or by 0.3 for an early metal's d and 0.7 for a metal's p."}, "notes": ["Our DFT code projects the states on free atoms' orbitals, made orthogonal by Löwdin's method, and our own script averages over energy, so counts and shares are approximate.", "A shell's centre is the mean energy of the middle 80% of its filled states, over all its element's atoms, and its marks are the means around their 10% and 90% points. Its count includes its share of the bonds, so a formally empty shell has one too.", "Energies are from the Fermi level, and states are counted down to −12 eV, or −17 for Y 4d, Ge 4s and Ge 4p. A shell may have gaps between its marks, so its centre is a mean and needn't be a level. Weight in a distant band can pull a mark far out, and the centre too.", "Densities of states are of both spins, and are converged to about 5%, except beside narrow peaks and in dips. Those at the Fermi level are averaged over about 0.1 eV, so beside a steep edge they take in its tail.", "The rest of the states lies in shells that aren't named, such as most elements' outer s, or in no orbital, as between the atoms. Most metals' empty p shells aren't projected on, so their neighbours' counts and shares take in part of that weight.", "The d shell of Y is wide enough to take in part of the neighbours' states, so its weight in the filled states and at the Fermi level can be too high.", "These states are calculated without spin–orbit coupling, which would split Au 5d."], "structure": {"cell": {"a": 4.272, "b": 4.09, "c": 10.872}, "sites": [["Y", "2a", 0, 0, 0], ["Y", "2b", 0.5, 0, 0.2758], ["Au", "2a", 0, 0, 0.7233], ["Ge", "2b", 0.5, 0, 0.5541]], "relaxed_in": "r²SCAN", "starting_structure": "a calculated one from the Open Quantum Materials Database"}, "values": {"filled_shells": {"Y 4d": {"electrons_per_atom": 2.0, "centre_eV": -2.4, "lower_mark_eV": -6.5, "upper_mark_eV": -0.5}, "Au 5d": {"electrons_per_atom": 9.5, "centre_eV": -5.25, "lower_mark_eV": -5.6, "upper_mark_eV": -4.6}, "Ge 4s": {"electrons_per_atom": 1.4, "centre_eV": -8.56, "lower_mark_eV": -9.4, "upper_mark_eV": -4.5}, "Ge 4p": {"electrons_per_atom": 3.4, "centre_eV": -2.23, "lower_mark_eV": -5.3, "upper_mark_eV": -0.8}}, "states_at_the_fermi_level_per_eV_per_atom": 0.31, "mean_states_per_eV_per_atom_in_ranges_from_the_fermi_level": {"−1.5 to 0 eV": 0.61, "−0.3 to 0 eV": 0.33, "0 to 0.3 eV": 0.45, "0 to 1.5 eV": 0.67}, "shares_at_the_fermi_level_percent": {"Y 4d": 68, "Ge 4p": 6, "Au 5d": 4, "the rest": 21}, "states_at_the_fermi_level_per_eV_per_atom_of_its_element": {"Y 4d": 0.42, "Au 5d": 0.044, "Ge 4s": 0.006, "Ge 4p": 0.077}}, "ground_state": {"method": "r²SCAN", "program": "our DFT code", "energy_above_hull_meV_per_atom": 0, "magnetic_order": "none"}, "notes_on_the_results": {"notes": ["Within 1.5 eV of the Fermi level the density of states, per eV and atom and averaged over about 0.1 eV, is highest (1.09) at +0.45 eV. It stays above half of that from +0.23 to +1.23 eV. Within 1.5 eV of the Fermi level it is lowest (0.31) at the Fermi level."]}, "run_times": {"this_property": ["Our DFT code, r²SCAN single point with density of states (4 atoms, 648 k-points, 4,335-point k-mesh for the density of states): 21 s on 16 vCPUs (AMD EPYC)."]}}